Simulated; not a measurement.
{"formula": "AgTe", "space_group": "Pnma", "property": "relaxed structure and ground state", "method": {"name": "AM05", "program": "VASP 6.6.1", "in_general": "The crystal is relaxed with density functional theory in VASP, a plane-wave PAW code, using AM05, a GGA functional, with spin. DFT starts from a learned potential's guess (PET-MAD or PET-OMat) where that lies near the starting structure, and from the starting structure too where the guess goes far. A few collinear magnetic orders are tried wherever a moment survives, and the relaxation keeps the starting symmetry unless such an order lowers it. All this is at 0 K, for perfectly ordered crystals, without zero-point energy, spin–orbit coupling, a Hubbard U or long-range dispersion forces. VASP gives the energies, forces and stresses, and our own optimiser moves the atoms and the cell, with the stress corrected for the finite cutoff.", "caveats": ["Spin–orbit coupling, which is left out, may narrow or close this gap. In our tests on 257 tellurides, pooled over methods from PBE and r²SCAN to hybrids and G₀W₀, it took 0.2 eV off the gap in the median, and up to 0.6."]}, "structure": {"cell": {"a": 19.708, "b": 8.847, "c": 4.64}, "sites": [["Ag", "4c", 0.0565, 0.25, 0.2043], ["Ag", "4c", 0.3466, 0.25, 0.2234], ["Ag", "8d", 0.069, 0.0063, 0.6093], ["Te", "4c", 0.2439, 0.25, 0.8114], ["Te", "4c", 0.4736, 0.25, 0.8032], ["Te", "8d", 0.1581, 0.0231, 0.0713]], "relaxed_in": "AM05", "starting_structure": "a measured one from the Crystallography Open Database", "before_relaxation": {"space_group": "Pnma", "cell": {"a": 20.1, "b": 8.882, "c": 4.614}, "sites": [["Ag", "4c", 0.0513, 0.25, 0.1669], ["Ag", "4c", 0.3442, 0.25, 0.2433], ["Ag", "8d", 0.0656, 0.0201, 0.6499], ["Te", "4c", 0.2368, 0.25, 0.851], ["Te", "4c", 0.4664, 0.25, 0.8417], ["Te", "8d", 0.1578, 0.0228, 0.0999]]}}, "values": {"volume_Å3_per_atom": 25.28, "density_g_per_cm3": 7.73, "formation_energy_eV_per_atom": -0.021, "band_gap_eV": 0.27, "least_direct_gap_eV": 0.3, "magnetic_order": "none"}, "measured": ["Measured at an unlisted temperature: a = 20.100 Å, b = 8.882 Å and c = 4.614 Å (Bindi et al., American Mineralogist 89, 1043, 2004; COD 9003495). The relaxed volume is 1.8% smaller. In the measured cell, the relaxed fractional coordinates put every atom within 0.24 Å of its measured place. One Ag atom's 2 nearest Ag in the measured crystal lie at a mean of 3.04 Å, and in the relaxed one the same atoms lie at a mean of 2.86 Å. Either the calculation or the measurement may be at fault, since published coordinates are often much less sure than the cell."], "notes_on_the_results": {"notes": ["Relaxed AgTe: space group Pnma, 32 atoms in the primitive cell, 25.28 Å³ per atom, 7.73 g/cm³", "Neighbours: Ag1 has 4 Te (1 at 2.81, 1 at 2.87 and 2 at 2.90 Å) and 6 Ag (2 at 2.87, 2 at 3.47 and 2 at 3.51 Å). Ag2 has 6 Te at 2.79 to 3.67 Å and 2 Ag at 2.86 Å [2 more Te at 3.87 Å]. Ag3 has 4 Te at 2.78 to 3.06 Å and 5 Ag (3 at 2.86 to 2.90 and 2 at 3.47 to 3.51 Å). Te1 has 2 Ag at 2.79 and 3.40 Å and 4 Te (2 at 2.89 and 2 at 3.29 Å). Te2 has 8 Ag (7 at 2.80 to 3.17 and 1 at 3.67 Å). Te3 has 4 Ag at 2.78 to 3.06 Å and 2 Te at 2.89 and 3.29 Å.", "Formation energy: −0.021 eV per atom, from fcc Ag (space group Fm-3m) and trigonal Te (space group P3_121).", "Magnetism: no moments survive from a start with parallel spins.", "Band gap (AM05): 0.27 eV, indirect, from a point near k = (0, 0, 0.11) to Γ. At their nearest, the two edges' k-points lie 0.15 Å⁻¹ apart. The least direct gap is 0.30 eV, at Γ. Spin–orbit coupling, which is left out, may narrow or close this gap. In our tests on 257 tellurides, pooled over methods from PBE and r²SCAN to hybrids and G₀W₀, it took 0.2 eV off the gap in the median, and up to 0.6. Here k is in the reciprocal axes of the conventional cell."]}, "run_times": {"this_calculation": ["The learned potential PET-MAD, first guess at the structure, which DFT may not use (32 atoms): 17 s on 4 vCPUs (Intel Xeon).", "VASP, AM05 single point, 3 runs (32 atoms): from 4.8 min (30 k-points) to 9.2 min (48 k-points) on 32 vCPUs (AMD EPYC), summing to 19 min.", "The learned potential PET-OMat, finite-difference Hessian to precondition DFT's relaxation (32 atoms): 10 s on 4 vCPUs (Intel Xeon).", "VASP, AM05 relaxation (32 atoms, 12 k-points, 8 steps): 25 min on 32 vCPUs (AMD EPYC).", "VASP, AM05 single point with band energies (32 atoms, 30 k-points, bands at 83 k-points): 19 min on 32 vCPUs (AMD EPYC).", "Together these used 34 vCPU-hours."]}}